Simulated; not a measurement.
{"formula": "CeS3", "space_group": "P2_1/m", "property": "effective masses", "method": {"name": "r²SCAN+rVV10 without spin–orbit coupling or phonons, as the bare bands' conductivity masses, averaged over each edge's carriers at 300 K", "program": "The DFT code and BoltzTraP2 26.3.1"}, "notes": ["The layers lie in the ab plane.", "A carrier's mass is the harmonic mean over directions.", "The distance to the next band is the least at one k-point, among the states within 0.1 eV of the edge.", "Values are capped at 50 mₑ. A heavier mass is only rough, and the interpolation's noise can make it far too light.", "Coordinates of k are in the reciprocal axes of the conventional cell.", "The remaining notes are on the crystal's structure and ground state.", "r²SCAN leaves the 4f electron of trivalent Ce at the Fermi level, which can make an insulator a metal. A partly filled 4f shell has several states in r²SCAN, and a calculation can end in one that is up to 0.1 eV per atom above the lowest."], "caution": "Some of these results are doubtful; see the notes after them.", "values": {"electron_mass_mₑ": 18, "electron_masses_by_direction_mₑ": {"along b": 8.6, "along a": 21, "normal to the ab plane": "over 50"}, "electron_mass_within_layers_mₑ": 12, "electron_density_of_states_mass_mₑ": 27, "effective_density_of_conduction_states_at_300_K_per_cm3": 3.4e+21, "conduction_bottom_at": "near k = (0, 0.31, 0.04)", "distance_to_the_next_conduction_band_eV": 0.0, "hole_mass_mₑ": 2.3, "hole_masses_by_direction_mₑ": {"at 2° from a": 1.2, "along b": 2.6, "at 2° from the normal to the ab plane": 25}, "hole_mass_within_layers_mₑ": 1.6, "hole_density_of_states_mass_mₑ": 6.0, "effective_density_of_valence_states_at_300_K_per_cm3": 3.6e+20, "valence_top_at": "near k = (0, 0.17, 0.25)", "distance_to_the_next_valence_band_eV": 0.01}, "structure": {"cell": {"a": 5.428, "b": 4.048, "c": 8.933, "beta": 97.28}, "sites": [["Ce", "2e", 0.2177, 0.25, 0.346], ["S", "2e", 0.6407, 0.25, 0.8421], ["S", "2e", 0.7356, 0.25, 0.4365], ["S", "2e", 1.0168, 0.25, 0.8322]], "relaxed_in": "r²SCAN+rVV10", "starting_structure": "a calculated one from the Alexandria database"}, "ground_state": {"method": "r²SCAN+rVV10", "program": "dft", "energy_above_hull_meV_per_atom": 0, "magnetic_order": "none"}, "notes_on_the_results": {"notes": ["Electrons, whose edge lies at a point near k = (0, 0.31, 0.04): 8.56 mₑ along b, 21.0 along a and 260 normal to the ab plane, with a harmonic mean of 17.8. Within the layers the mass runs from 8.56 mₑ along b to 21.0 along a, with a harmonic mean of 12.2. Their density-of-states mass, with all bands and valleys, is 26.6 mₑ. At the edge's own wavevector, the next band lies 0.03 eV higher. Among the states within 0.1 eV of the edge, that vertical distance falls to zero.", "HSE06 puts the valence top near k = (0, 0.14, 0), so the holes' masses may differ from these.", "The gap of these bands, 0.88 eV, is well under HSE06's with spin–orbit coupling, 1.61, so their edges may be other states than the real ones, or have other shapes.", "The conduction band may be cerium's 4f, which r²SCAN misplaces.", "The remaining notes are on the crystal's structure and ground state.", "At its size, the gap in r²SCAN+rVV10 is typically 20 to 40% too narrow, by our tests, and can be under half the real one.", "Its Ce comes out tetravalent, with no moment, which is doubtful in a compound without N, O, F or Cl: in our tests Ce was trivalent in all 30 such compounds that had a gap and a measured structure, though most of their formulas ask for that. So the real crystal, if it exists, may have moments on Ce, and then a narrower gap or none, whatever the method's usual error."], "on_the_method": {"known_error": "We have no test on bands as narrow as its electrons', whose masses depend strongly on the functional, and whose real carriers often hop as small polarons."}}, "run_times": {"this_property": ["r²SCAN+rVV10 single point with band energies, 5 runs (8 atoms, 120 k-points): from 10 s (bands at 87 k-points) to 26 s (bands at 320 k-points) on 16 vCPUs (Intel Xeon), summing to 84 s.", "r²SCAN+rVV10 single point with band energies (8 atoms, 120 k-points, bands at 2 k-points): 8 s on 4 vCPUs (Intel Xeon).", "BoltzTraP2, band interpolation and Boltzmann transport (8 atoms, 15 bands, 614 irreducible k-points): 12 s on 4 vCPUs (AMD EPYC).", "Together these used 24 vCPU-minutes."]}}